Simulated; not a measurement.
{"formula": "Cs2Na3TlO4", "space_group": "P2_1/c", "property": "orbital make-up of the electronic states", "method": {"name": "r²SCAN, with Löwdin's projections of the states", "program": "our DFT code", "known_error": "In our tests on 61 crystals, our DFT code and VASP agreed within 0.05 eV on a centre and 1 point on a share nine times in ten, but another choice of orbitals often changes a share by 10 to 60% of itself, and typically moves a centre by 0.1 eV, or by 0.3 for an early metal's d and 0.7 for a metal's p."}, "notes": ["Our DFT code projects the states on free atoms' orbitals, made orthogonal by Löwdin's method, and our own script averages over energy, so counts and shares are approximate.", "A shell's centre is the mean energy of the middle 80% of its filled states, over all its element's atoms, and its marks are the means around their 10% and 90% points. Its count includes its share of the bonds, so a formally empty shell has one too.", "What a shell has below the lowest energy that is counted, as in the 2s bands of N, O and F, is left out, so its count can be short.", "Energies are from the valence-band top, and states are counted down to −12 eV, or −17 for Cs 5p and Tl 6s. A shell may have gaps between its marks, so its centre is a mean and needn't be a level. Weight in a distant band can pull a mark far out, and the centre too.", "The shares of the highest filled and the lowest empty state are means over any states that are degenerate with them. Those within 0.3 eV can differ, since a flatter band nearby can outweigh that state.", "The empty d shell of Cs isn't projected on, so the other atoms' shares take in part of that weight.", "These states are calculated without spin–orbit coupling, which would split Cs 5p and Tl 6p.", "The remaining notes are on the crystal's structure and ground state.", "The gap in r²SCAN is typically 20 to 30% too narrow, by our tests."], "caution": "Some of these results are doubtful; see the notes after them.", "structure": {"cell": {"a": 6.409, "b": 10.152, "c": 12.618, "beta": 111.15}, "sites": [["Cs", "4e", 0.216, 0.23, 0.1085], ["Cs", "4e", 0.2182, 0.002, 0.8641], ["Na", "4e", 0.1143, 0.7436, 0.198], ["Na", "4e", 0.1373, 0.0073, 0.4315], ["Na", "4e", 0.4089, 0.5254, 0.7945], ["Tl", "4e", 0.4022, 0.7199, 0.0631], ["O", "4e", 0.2357, 0.5586, 0.123], ["O", "4e", 0.2479, 0.1772, 0.3456], ["O", "4e", 0.2753, 0.5985, 0.6085], ["O", "4e", 0.2744, 0.6902, 0.8805]], "relaxed_in": "r²SCAN", "starting_structure": "a calculated one from the Materials Project"}, "values": {"filled_shells": {"Cs 5p": {"electrons_per_atom": 5.9, "centre_eV": -7.92, "lower_mark_eV": -8.4, "upper_mark_eV": -7.5}, "Tl 6s": {"electrons_per_atom": 1.0, "centre_eV": -5.04, "lower_mark_eV": -13.1, "upper_mark_eV": -4.5}, "Tl 6p": {"electrons_per_atom": 0.9, "centre_eV": -1.8, "lower_mark_eV": -6.4, "upper_mark_eV": -1.2}, "O 2p": {"electrons_per_atom": 5.2, "centre_eV": -0.76, "lower_mark_eV": -2.5, "upper_mark_eV": -0.2}}, "shares_within_0.3_eV_of_the_valence_band_top_percent": {"O 2p": 94, "the rest": 6}, "shares_within_0.3_eV_of_the_conduction_band_bottom_percent": {"O 2p": 30, "Tl 6s": 13, "Tl 6p": 1, "the rest": 56}, "shares_of_the_highest_filled_state_percent": {"O 2p": 95, "the rest": 5}, "shares_of_the_lowest_empty_state_percent": {"O 2p": 26, "Tl 6s": 11, "Tl 6p": 1, "the rest": 62}}, "ground_state": {"method": "r²SCAN", "program": "our DFT code", "energy_above_hull_meV_per_atom": 0, "magnetic_order": "none"}, "notes_on_the_results": {"notes": ["The highest energy at which Cs 5p holds most of the states is −7.36 eV, and the next band begins 2.70 eV above that.", "The rest of the states lies in shells that aren't named, such as most elements' outer s, or in no orbital, as between the atoms. At the conduction-band bottom it is so large that the named shells are a poor description. Most metals' empty p shells aren't projected on, so their neighbours' counts and shares take in part of that weight."]}, "run_times": {"this_property": ["Our DFT code, r²SCAN single point with density of states (40 atoms, 36 k-points, 270-point k-mesh for the density of states): 2.4 min on 16 vCPUs (AMD EPYC)."]}}